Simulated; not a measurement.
{"formula": "BaLaMg6", "space_group": "Amm2", "property": "Bader charges", "method": {"name": "r²SCAN, with Bader's analysis of the density", "program": "our DFT code", "known_error": "In our tests on over 100 crystals, our DFT code's and VASP's mean charges of an element differed by 0.01 e in the median, and by about 0.3 e at most, in perchlorates, where our DFT code's match a calculation with all the electrons."}, "notes": ["Sites are numbered by element in the order of the structure's list, and are given only where an element's atoms differ by 0.05 e or more.", "A Bader charge is not an oxidation state: in a salt it's usually smaller, and in an alloy it also counts how the atoms share the space.", "Our own script averages the atoms' charges, and gives any maximum of the density on a bond between two like atoms of a non-metal or metalloid to those atoms.", "Electrons between the atoms, as in an electride, count as an atom's unless the density has a maximum there."], "caution": "The crystal's structure or ground state is in some doubt; see the notes after the results.", "values": {"mean_charges_e": {"Ba": 0.87, "La": 0.83, "Mg": -0.28}, "charges_of_unlike_sites_e": {"Mg1": -0.24, "Mg2": -0.18, "Mg3": -0.32, "Mg4": -0.32}, "mean_basin_volumes_Å3": {"Ba": 31.7, "La": 32.8, "Mg": 29.3}}, "structure": {"cell": {"a": 5.317, "b": 7.493, "c": 12.075}, "sites": [["Ba", "2a", 0, 0, 0], ["La", "2b", 0.5, 0, 0.3019], ["Mg", "2a", 0, 0, 0.482], ["Mg", "2b", 0.5, 0, 0.8032], ["Mg", "4d", 0, 0.2183, 0.7377], ["Mg", "4e", 0.5, 0.2067, 0.5649]], "relaxed_in": "r²SCAN", "starting_structure": "a calculated one from the Materials Project"}, "ground_state": {"method": "r²SCAN", "program": "our DFT code", "energy_above_hull_meV_per_atom": 116, "magnetic_order": "none"}, "notes_on_the_results": {"notes": ["The remaining notes are on the crystal's structure and ground state.", "Learned potentials relaxed some other structures of this formula and put them higher, and DFT didn't calculate them, so one may still be lower."]}, "run_times": {"this_property": ["Our DFT code, r²SCAN single point with Bader charges (8 atoms, 360 k-points): 52 s on 4 vCPUs (Intel Xeon)."]}}